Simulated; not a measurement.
{"formula": "Ti3SnCN", "space_group": "P-3m1", "property": "electric field gradients and quadrupole couplings", "method": {"name": "r²SCAN", "program": "dft", "known_error": "In our tests on 74 crystals, 83 quadrupole couplings of various elements lay typically 10% from the measured ones, and within 25% four times in five, though small ones can be far off."}, "notes": ["The gradients are for atoms at rest. Vzz is the tensor's principal value of largest size. A coupling is the size of eQVzz/h, for the isotope's tabulated quadrupole moment Q (Stone, IAEA, INDC(NDS)-0833, 2021). A site's number counts its element's sites in the structure's order.", "Spin–orbit coupling is left out, which can move the gradients at and beside Sn. In our tests it moved some heavy elements' by next to nothing, and Bi's in Bi₂Se₃ by over half."], "caution": "Some of these results are doubtful; see the notes after them.", "values": {"sites": {"Ti1": {"Vzz_1e21_V_per_m2": 0.03}, "Ti2": {"Vzz_1e21_V_per_m2": -0.04, "asymmetry": 0.0, "isotope": "49Ti", "quadrupole_coupling_size_MHz": 0.256, "highest_NQR_line_MHz": 0.055}, "Ti3": {"Vzz_1e21_V_per_m2": 1.62, "asymmetry": 0.0, "isotope": "49Ti", "quadrupole_coupling_size_MHz": 9.7, "highest_NQR_line_MHz": 2.08}, "Ti4": {"Vzz_1e21_V_per_m2": 2.8, "asymmetry": 0.0, "isotope": "49Ti", "quadrupole_coupling_size_MHz": 16.7, "highest_NQR_line_MHz": 3.58}, "Sn": {"Vzz_1e21_V_per_m2": -27.7, "asymmetry": 0.0}, "C": {"Vzz_1e21_V_per_m2": 0.38, "asymmetry": 0.0}, "N": {"Vzz_1e21_V_per_m2": -0.12, "asymmetry": 0.0, "Vzz_axis": "along c", "isotope": "14N", "quadrupole_coupling_size_MHz": 0.058, "highest_NQR_line_MHz": 0.043}}}, "structure": {"cell": {"a": 3.107, "c": 18.59}, "sites": [["Ti", "1a", 0, 0, 0], ["Ti", "1b", 0, 0, 0.5], ["Ti", "2d", "1/3", "2/3", 0.1232], ["Ti", "2d", "1/3", "2/3", 0.3739], ["Sn", "2c", 0, 0, 0.2481], ["C", "2d", "1/3", "2/3", 0.5689], ["N", "2d", "1/3", "2/3", 0.934]], "relaxed_in": "r²SCAN", "starting_structure": "a calculated one from the Open Quantum Materials Database"}, "ground_state": {"method": "r²SCAN", "program": "dft", "energy_above_hull_meV_per_atom": 38, "magnetic_order": "none"}, "notes_on_the_results": {"notes": ["At N, a coarser mesh of k-points changes the gradient by 10%.", "By Löwdin's projections, N's p orbital along the axis of Vzz holds 1.43 electrons, and the two across it 1.42 each on average. These counts move charge from anions to cations, so they compare only between sites with like neighbours, and to about 0.03 electron. In our tests an imbalance of under 0.2 electron followed the gradient poorly.", "At Ti1, Ti2, Ti3, Ti4, Sn and C, a coarser mesh of k-points may change the gradient by up to a quarter, or by 0.04 × 10²¹ V/m² where it is small.", "At Ti1 the asymmetry comes out as 0.00, and 49Ti's coupling and highest NQR line as 0.191 and 0.041 MHz. Only Vzz is given as a value, and it shows only that the gradient is near zero, since in a metal so small a one may be mostly the k-mesh's noise."]}, "run_times": {"this_property": ["r²SCAN single point with electric field gradients (12 atoms, 1,600 k-points): 11 s on 16 vCPUs (AMD EPYC).", "r²SCAN single point with electric field gradients (12 atoms, 729 k-points): 17 s on 4 vCPUs (AMD EPYC).", "r²SCAN single point (12 atoms, 729 k-points): 20 s on 4 vCPUs (AMD EPYC).", "Together these used 5.4 vCPU-minutes."]}}